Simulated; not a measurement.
{"formula": "Zn2TeSe", "space_group": "P-4m2", "property": "point defect", "of": {"defect": "N on Te's site"}, "method": {"name": "r²SCAN+rVV10 supercell at one k-point, searched from several starting structures in PBEsol, corrected for its size, and set against HSE06's band edges", "program": "VASP 6.6.1, with our DFT code for the band edges and the permittivity, and pydefect 0.10.1 for the correction", "known_error": "Twenty-four acceptors' levels were 0.26 eV from measured ones on average, and mostly too deep; formation energies were 0.5 eV off for Schottky and Frenkel pairs, nearly all in halides, and a like calculation of neutral oxygen vacancies was 0.8 eV off."}, "notes": ["Charges from +1 to −1 were calculated, in a supercell of 48 atoms whose images lie 11.0 Å apart. There, at one mean-value k-point, away from Γ, VASP relaxed six defect structures with PBEsol, and then, with r²SCAN+rVV10, the best at each charge that the defect held. A relaxation stops, often at its first step in the second functional, once it is predicted to gain under 4 meV more in the first or 8 meV in the second, and that gain is counted. One that runs out of steps may have up to 50 meV left. The size correction (after Kumagai and Oba) uses a static permittivity of 9.9 to 10.1 by axis.", "N₂ is taken as no richer than at 1000 K and 1 bar, and all else is at 0 K.", "Only the nearest neighbours are listed, so longer bonds may be left out.", "The remaining notes are on the crystal's structure and ground state.", "The gap in r²SCAN+rVV10 is typically 20 to 30% too narrow, by our tests.", "With spin–orbit coupling a gap in r²SCAN+rVV10 is usually too narrow, so it needn't be nearer the real one than the gap without."], "caution": "The crystal's structure or ground state is in some doubt; see the notes after the results.", "structure": {"cell": {"a": 4.152, "c": 5.847}, "sites": [["Zn", "2g", 0, 0.5, 0.2686], ["Te", "1a", 0, 0, 0], ["Se", "1c", 0.5, 0.5, 0.5]], "relaxed_in": "r²SCAN+rVV10", "starting_structure": "an ordered model of a disordered alloy, made by putting other elements into a structure from the Materials Project or the Crystallography Open Database and relaxing it with the learned potential PET-OMat"}, "values": {"host_band_gap_eV": 1.99, "stable_charges": [0, -1], "transition_levels": [{"charges": "0/-1", "above_valence_band_eV": 0.07, "below_conduction_band_eV": 1.91, "kind": "shallow acceptor"}], "formation_energy_with_fermi_level_at_valence_band_top_eV": {"0": 2.39, "-1": 2.46}, "formation_energy_with_fermi_level_in_mid_gap_eV": 1.47, "growth_for_these_energies": {"favours_the_defect": "most", "chemical_potentials_from_elements_at_0_K_eV": {"N": -1.03, "Te": -1.07}, "in_equilibrium_with": ["the phases into which the crystal would decompose, in its place", "N₂ gas at 1000 K and 1 bar", "elemental Zn", "solid ZnSe from the Materials Project"]}}, "ground_state": {"method": "r²SCAN+rVV10", "program": "our DFT code", "energy_above_hull_meV_per_atom": 25, "magnetic_order": "none"}, "repeats": [{"of": "the study of a defect", "report": ["With r²SCAN+rVV10, our DFT code recomputed the charge states that are stable or nearly so, on VASP's structures, with its own PAW files and elemental energies. The conditions of growth, the permittivity and HSE06's shift of the band edges weren't recomputed. Our DFT code's orbitals weren't examined, so VASP's runs decide which states count, and which of them move with a band edge. VASP's values are in brackets. Counting from the valence-band top, it has (0/−1) shallow, about 0.072 eV from the valence-band top by a hydrogen-like model (shallow, about 0.072 eV from the valence-band top by a hydrogen-like model). The defect's formation energy in mid-gap is 1.58 eV (1.46 eV). A shallow level comes from our DFT code's own mass, but the search for a deeper state wasn't repeated.", "VASP finds no donor level, and the states that our DFT code repeated give none. A shallow level is a hydrogen-like estimate from our DFT code's own mass, and the search for a deeper state wasn't repeated."], "run_times": {"this_calculation": ["Our DFT code, r²SCAN+rVV10 single point, 2 runs (48 atoms, 1 k-point): 28 s (charged cell) and 29 s on 4 vCPUs (AMD EPYC).", "pydefect, finite-size charge corrections: 2 s on 4 vCPUs (Intel Xeon).", "Our DFT code, r²SCAN+rVV10 single point with band energies, 2 runs (4 atoms, 245 k-points): 8 s (bands at 26 k-points) and 9 s (bands at 4 k-points) on 4 vCPUs (AMD EPYC).", "Together these used 5.1 vCPU-minutes."]}}], "notes_on_the_results": {"notes": ["Aligned by the mean electrostatic potential, HSE06's valence-band top lies 0.27 eV below r²SCAN+rVV10's, and its conduction-band bottom 0.25 eV above r²SCAN+rVV10's, whose gap is 1.47 eV with the supercell's settings. These values leave out spin–orbit coupling, which narrows the ground state's gap by 0.23 eV. Unless it is said below, a deep level stays put while those edges move, so its depth changes by that edge's shift.", "The level (0/−1) is shallow: no deeper state of its hole was found by a search that began in PBEsol, and a hydrogen-like model with a calculated band mass of 0.53 free-electron masses binds it by roughly 0.072 eV.", "At a charge of −1, it has 4 Zn at 1.97 Å, where Te had 4 Zn at 2.60 Å.", "These energies put the crystal 25 meV per atom above its competing phases of other formulas, which is within the functional's error, so it is taken as level with them, which narrows the chemical potentials' range or fixes them.", "The remaining notes are on the crystal's structure and ground state.", "Another structure of this formula, one from Alexandria in space group I-42d, lies 11 meV per atom below the crystal."]}, "run_times": {"this_property": ["Our DFT code, r²SCAN single point, 2 runs (4 atoms): 8 s (96 k-points) and 14 s (392 k-points) on 4 vCPUs (Intel Xeon).", "Our DFT code, r²SCAN single point with band energies, 3 runs (4 atoms): from 7 s (96 k-points, bands at 3 k-points) to 19 s (96 k-points, bands at 78 k-points) on 4 vCPUs (Intel Xeon), summing to 35 s.", "Our DFT code, HSE06 single point with band energies (4 atoms, 108 k-points, bands at 1 k-point): 13 s on 16 vCPUs (AMD EPYC).", "Our DFT code, r²SCAN DFPT Γ-point phonons, permittivity and Born charges with their ground state (4 atoms, 150 k-points, 968-point k-mesh for the density and further k-points of its own for the field's response): 1.9 min on 4 vCPUs (Intel Xeon).", "pydefect, finite-size charge corrections, 5 runs: 2 s each on 4 vCPUs (Intel Xeon), summing to 10 s.", "Its runs, timed or not, include those on the perfect crystal, and any on an element, but not those behind its hull of competing phases."]}}